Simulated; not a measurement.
{"formula": "Ca6CuZn5", "space_group": "Cmmm", "property": "electric field gradients and quadrupole couplings", "method": {"name": "r²SCAN", "program": "dft", "known_error": "In our tests on 74 crystals, 83 quadrupole couplings of various elements lay typically 10% from the measured ones, and within 25% four times in five, though small ones can be far off."}, "notes": ["The gradients are for atoms at rest. Vzz is the tensor's principal value of largest size. A coupling is the size of eQVzz/h, for the isotope's tabulated quadrupole moment Q (Stone, IAEA, INDC(NDS)-0833, 2021). A site's number counts its element's sites in the structure's order."], "caution": "Some of these results are doubtful; see the notes after them.", "structure": {"cell": {"a": 5.142, "b": 15.435, "c": 7.254}, "sites": [["Ca", "4k", 0, 0, 0.245], ["Ca", "8n", 0, 0.3357, 0.2479], ["Cu", "2b", 0.5, 0, 0], ["Zn", "2c", 0.5, 0, 0.5], ["Zn", "4i", 0, 0.1717, 0], ["Zn", "4j", 0, 0.1672, 0.5]], "relaxed_in": "r²SCAN", "starting_structure": "a calculated one from the Alexandria database"}, "values": {"sites": {"Ca1": {"Vzz_1e21_V_per_m2": 0.05, "asymmetry": 0.69, "isotope": "43Ca", "quadrupole_coupling_size_MHz": 0.052, "highest_NQR_line_MHz": 0.011}, "Ca2": {"Vzz_1e21_V_per_m2": 0.21, "asymmetry": 0.5, "isotope": "43Ca", "quadrupole_coupling_size_MHz": 0.203, "highest_NQR_line_MHz": 0.042}, "Cu": {"Vzz_1e21_V_per_m2": -0.5, "asymmetry": 0.55, "Vzz_axis": "along c", "isotope": "63Cu", "quadrupole_coupling_size_MHz": 2.65, "highest_NQR_line_MHz": 1.39}, "Zn1": {"Vzz_1e21_V_per_m2": -0.28, "asymmetry": 0.85, "isotope": "67Zn", "quadrupole_coupling_size_MHz": 0.818, "highest_NQR_line_MHz": 0.221}, "Zn2": {"Vzz_1e21_V_per_m2": 0.48, "asymmetry": 0.05, "isotope": "67Zn", "quadrupole_coupling_size_MHz": 1.42, "highest_NQR_line_MHz": 0.426}, "Zn3": {"Vzz_1e21_V_per_m2": null}}}, "ground_state": {"method": "r²SCAN", "program": "dft", "energy_above_hull_meV_per_atom": 45, "magnetic_order": "none"}, "notes_on_the_results": {"notes": ["In 10²¹ V/m², Vzz comes out as +0.12 (asymmetry 0.15) at Zn3. That isn't given as a value, since it changes much with the k-points.", "By Löwdin's projections, Cu's d orbitals hold 9.80 electrons, and dxy + dx²−y² − (dxz + dyz)/2 − dz² is 0.00, with z along the axis of Vzz. These counts move charge from anions to cations, so they compare only between sites with like neighbours, and to about 0.03 electron. A positive imbalance makes Vzz more positive, but uneven p orbitals, which aren't counted, often outweigh it.", "At Ca1, Ca2, Zn1 and Zn2, a coarser mesh of k-points may change the gradient by up to a quarter, or by 0.04 × 10²¹ V/m² where it is small.", "Where the asymmetry is near 1, Vzz's sign and axis say little."]}, "run_times": {"this_property": ["r²SCAN single point with electric field gradients, 2 runs (12 atoms): 14 s (320 k-points) and 18 s (648 k-points) on 16 vCPUs (AMD EPYC).", "r²SCAN single point (12 atoms, 320 k-points): 16 s on 16 vCPUs (AMD EPYC).", "Together these used 13 vCPU-minutes."]}}